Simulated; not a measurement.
{"formula": "Y3Mg2Pd2CuAl", "space_group": "Amm2", "property": "orbital make-up of the electronic states", "method": {"name": "r²SCAN, with Löwdin's projections of the states", "program": "our DFT code", "known_error": "In our tests on 61 crystals, our DFT code and VASP agreed within 0.05 eV on a centre and 1 point on a share nine times in ten, but another choice of orbitals often changes a share by 10 to 60% of itself, and typically moves a centre by 0.1 eV, or by 0.3 for an early metal's d and 0.7 for a metal's p."}, "notes": ["Our DFT code projects the states on free atoms' orbitals, made orthogonal by Löwdin's method, and our own script averages over energy, so counts and shares are approximate.", "A shell's centre is the mean energy of the middle 80% of its filled states, over all its element's atoms, and its marks are the means around their 10% and 90% points. Its count includes its share of the bonds, so a formally empty shell has one too.", "Energies are from the Fermi level, and states are counted down to −12 eV, or −17 for Y 4d and Al 3p. A shell may have gaps between its marks, so its centre is a mean and needn't be a level. Weight in a distant band can pull a mark far out, and the centre too.", "Densities of states are of both spins, and are converged to about 5%, except beside narrow peaks and in dips. Those at the Fermi level are averaged over about 0.1 eV, so beside a steep edge they take in its tail.", "The rest of the states lies in shells that aren't named, such as most elements' outer s, or in no orbital, as between the atoms. Most metals' empty p shells aren't projected on, so their neighbours' counts and shares take in part of that weight.", "The d shell of Y is wide enough to take in part of the neighbours' states, so its weight in the filled states and at the Fermi level can be too high."], "values": {"filled_shells": {"Y 4d": {"electrons_per_atom": 2.1, "centre_eV": -2.06, "lower_mark_eV": -4.3, "upper_mark_eV": -0.2}, "Pd 4d": {"electrons_per_atom": 9.3, "centre_eV": -3.49, "lower_mark_eV": -4.0, "upper_mark_eV": -2.7}, "Cu 3d": {"electrons_per_atom": 9.8, "centre_eV": -3.41, "lower_mark_eV": -3.9, "upper_mark_eV": -3.0}, "Al 3p": {"electrons_per_atom": 2.7, "centre_eV": -2.43, "lower_mark_eV": -4.9, "upper_mark_eV": -0.3}}, "states_at_the_fermi_level_per_eV_per_atom": 0.66, "mean_states_per_eV_per_atom_in_ranges_from_the_fermi_level": {"−1.5 to 0 eV": 0.48, "−0.3 to 0 eV": 0.61, "0 to 0.3 eV": 0.64, "0 to 1.5 eV": 0.56}, "shares_at_the_fermi_level_percent": {"Y 4d": 51, "Al 3p": 13, "Pd 4d": 5, "Cu 3d": 2, "the rest": 30}, "states_at_the_fermi_level_per_eV_per_atom_of_its_element": {"Y 4d": 1.01, "Pd 4d": 0.14, "Cu 3d": 0.1, "Al 3p": 0.76}}, "structure": {"cell": {"a": 3.946, "b": 12.905, "c": 7.378}, "sites": [["Y", "2a", 0, 0, 0], ["Y", "4d", 0, 0.2019, 0.3605], ["Mg", "4e", 0.5, 0.1191, 0.6896], ["Pd", "4e", 0.5, 0.1625, 0.0749], ["Cu", "2a", 0, 0, 0.5496], ["Al", "2b", 0.5, 0, 0.3341]], "relaxed_in": "r²SCAN", "starting_structure": "a calculated one from the Open Quantum Materials Database"}, "ground_state": {"method": "r²SCAN", "program": "our DFT code", "energy_above_hull_meV_per_atom": 5, "magnetic_order": "none"}, "notes_on_the_results": {"notes": ["Within 1.5 eV of the Fermi level the density of states, per eV and atom and averaged over about 0.1 eV, is highest (0.86) at the upper end of that range. Within 1.5 eV of the Fermi level it is lowest (0.25) at −1.20 eV."]}, "run_times": {"this_property": ["Our DFT code, r²SCAN single point with density of states (9 atoms, 324 k-points, 1,700-point k-mesh for the density of states): 43 s on 16 vCPUs (AMD EPYC)."]}}